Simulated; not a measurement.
{"formula": "La2TiO5", "space_group": "Pnma", "property": "point defect", "of": {"defect": "La vacancy", "site": ["La", "4c", 0.1364, 0.25, 0.5608]}, "method": {"name": "HSE06 supercell at one k-point, with the atoms held where r²SCAN left them after a search in PBEsol, and corrected for its size", "program": "VASP 6.6.1, with our DFT code for the band gap and the permittivities, and pydefect 0.10.1 for the correction", "known_error": "This sort of defect wasn't checked systematically, but donors' levels deeper than 0.1 eV were 0.3 eV from measured ones on average, and anion vacancies' 0.5 eV."}, "notes": ["Each charge's spin was chosen at a k-point that splits degenerate levels, and in PBEsol unless another came close there, so a higher one may be the true one. Only the nearest neighbours are listed, so longer bonds may be left out.", "The remaining notes are on the crystal's structure and ground state.", "In a wide-gap oxide of Ti, V, Nb, Ta, Mo or W, the gap in r²SCAN is typically 0 to 15% below the measured edge of absorption, by our tests."], "caution": "Some of these results are doubtful; see the notes after them.", "values": {"host_band_gap_eV": 5.12, "stable_charges": null, "transition_levels": [{"charges": "+3/+2", "above_valence_band_eV": 0.25, "below_conduction_band_eV": 4.88}, {"charges": "+2/0", "above_valence_band_eV": null, "below_conduction_band_eV": null}, {"charges": "0/-1", "above_valence_band_eV": 1.38, "below_conduction_band_eV": 3.74}, {"charges": "-1/-3", "above_valence_band_eV": 1.72, "below_conduction_band_eV": 3.4}]}, "structure": {"cell": {"a": 11.038, "b": 3.929, "c": 11.431}, "sites": [["La", "4c", 0.096, 0.25, 0.2157], ["La", "4c", 0.1364, 0.25, 0.5608], ["Ti", "4c", 0.1935, 0.25, 0.8722], ["O", "4c", 0.0385, 0.25, 0.8299], ["O", "4c", 0.2264, 0.25, 0.0337], ["O", "4c", 0.2618, 0.25, 0.3758], ["O", "4c", 0.2811, 0.25, 0.7298], ["O", "4c", 0.4915, 0.25, 0.102]], "relaxed_in": "r²SCAN", "starting_structure": "a measured one from the Crystallography Open Database"}, "ground_state": {"method": "r²SCAN", "program": "our DFT code", "energy_above_hull_meV_per_atom": 0, "magnetic_order": "none"}, "notes_on_the_results": {"notes": ["Charges from +3 to −3 were calculated, in a supercell of 96 atoms whose images lie 11.0 Å apart. There, at one mean-value k-point, away from Γ, VASP relaxed 61 defect structures with PBEsol, and then, with r²SCAN, the best at each charge that the defect held. A relaxation stops, often at its first step in the second functional, once it is predicted to gain under 4 meV more in the first or 8 meV in the second, and that gain is counted. One that runs out of steps may have up to 50 meV left. The size correction (after Kumagai and Oba) uses a static permittivity of 15 to 72 by axis. Of two sites it is on the one that is lowest at a charge of −3, by 0.31 eV in PBEsol. Its other charges were started only there, and on another site its levels may differ.", "VASP then ran HSE06 on eight of the defect's structures and on the perfect cell, with the atoms held. Those are the states that were stable in r²SCAN or might become so, and the hybrid hasn't tested any other charge. The valence-band top is the perfect cell's highest level, moved by r²SCAN's step from its k-point to the true top, and the gap of 5.1 eV is HSE06's by our DFT code.", "At a charge of +1 it was run only without spin, between two states that have spin. So a lower state there may have been missed, and the level that skips it isn't settled.", "As the Fermi level rises through the gap, the defect's charge seems to go from +3 to +2, then 0, then −1, then −3. (+3/+2) lies 0.25 eV above the valence-band top and 4.88 eV below the conduction-band bottom. (+2/0) isn't settled, and came out 1.24 eV above the valence-band top and 3.88 eV below the conduction-band bottom. It takes more than one electron at once, but there the charge +1 lies 0.05 eV higher, so near that a negative U isn't shown. (0/−1) lies 1.38 eV above the valence-band top and 3.74 eV below the conduction-band bottom. (−1/−3) lies 1.72 eV above the valence-band top and 3.40 eV below the conduction-band bottom. It takes more than one electron at once (negative U), and there the charge −2 lies 0.57 eV higher.", "Counting from the valence-band top, the study from r²SCAN's energies, in the same gap, has (+3/+2) at 0.21 eV; (+2/0) at 1.18 eV; (0/−1) at 1.23 eV; (−1/−3) at 1.55 eV.", "At a charge of −3, one O atom nearby moves 1.0 Å away from the site, and then has 2 Ti at 1.91 Å and 1 La at 2.66 Å. At a charge of −1, one O atom nearby moves 3.8 Å, into the empty site, and then has 1 O at 1.51 Å, while one other O atom moves 2.2 Å towards the site. At a charge of 0, with one unpaired electron and 95% of the atoms' spin on two O, one O atom nearby moves 3.0 Å, into the empty site, and then has 1 O at 1.34 Å, while one other O atom moves 2.2 Å towards the site. At a charge of +2, with one unpaired electron and 76% of the atoms' spin on two O, one O atom nearby moves 2.7 Å, into the empty site, and then has 2 O at 1.36 Å, while one other O atom moves 2.1 Å towards the site. At a charge of +3, with two unpaired electrons and 94% of the atoms' spin on four O, one O atom nearby moves 1.9 Å, and then has 1 O at 1.33 Å, while one other O atom moves 1.0 Å, and 4 atoms have between them formed 2 O–O bonds of 1.33 to 1.36 Å.", "At a charge of +3, HSE06 leaves a force of 1.9 eV/Å, net of any in the perfect cell, on an atom, so that state might gain up to some tenths of an eV by relaxing.", "At a charge of −1 or above, the vacancy's holes can bond the anions around it in many ways. So further starting structures brought those anions together, or moved one towards the empty site. The most promising new structures, if any, were also relaxed in r²SCAN, and count where it finds them clearly lower. A still lower one isn't ruled out. That near the valence-band top, and at so high a charge, (+3/+2) may not lie in the gap at all, given the error of the correction for the cell's size.", "In the study in r²SCAN, the last hole at a charge of +3 is bound hardly more deeply, if at all, than one that traps itself in the perfect crystal, which gains 0.90 eV with its self-interaction avoided. So it may belong or pass to the host, and that charge may not be stable. In such a compound of Ti, HSE06's gap may be too wide as well as too narrow, and the levels' depths err with it."]}, "run_times": {"this_property": ["Our DFT code, r²SCAN single point (32 atoms, 20 k-points): 21 s on 4 vCPUs (AMD EPYC).", "Our DFT code, HSE06 single point with band energies (32 atoms, 12 k-points, bands at 2 k-points): 4.9 min on 16 vCPUs (AMD EPYC).", "Our DFT code, r²SCAN single point with band energies (32 atoms, 48 k-points, bands at 4 k-points): 12 s on 16 vCPUs (AMD EPYC).", "Our DFT code, r²SCAN DFPT Γ-point phonons, permittivity and Born charges with their ground state (32 atoms, 20 k-points, further k-points of its own for the field's response): 1.9 min on 16 vCPUs (AMD EPYC).", "pydefect, finite-size charge corrections, 86 runs: 2 to 13 s each on 4 vCPUs, summing to 5.0 min.", "Its runs, timed or not, include those on the perfect crystal, and the semilocal search for the defect's structures."]}}